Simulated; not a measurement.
{"formula": "InGa3N4", "space_group": "P3m1", "property": "point defect", "of": {"defect": "interstitial N"}, "method": {"name": "HSE06 supercell at one k-point, with the atoms held where r²SCAN left them after a search in PBEsol, and corrected for its size", "program": "VASP 6.6.1, with our DFT code for the band gap and the permittivities, and pydefect 0.10.1 for the correction"}, "notes": ["Charges from +1 to −3 were calculated, in a supercell of 72 atoms whose images lie 9.8 Å apart. There, at one mean-value k-point, away from Γ, VASP relaxed 17 defect structures with PBEsol, and then, with r²SCAN, the best at each charge that the defect held. A relaxation stops, often at its first step in the second functional, once it is predicted to gain under 4 meV more in the first or 8 meV in the second, and that gain is counted. One that runs out of steps may have up to 50 meV left. The size correction (after Kumagai and Oba) uses a static permittivity of 10.8 to 11.2 by axis.", "Each charge's spin was chosen at a k-point that splits degenerate levels, and in PBEsol unless another came close there, so a higher one may be the true one. Only its likeliest places were calculated, so a lower one may have been missed. Only the nearest neighbours are listed, so longer bonds may be left out."], "caution": "Some of these results are doubtful; see the notes after them.", "values": {"host_band_gap_eV": 1.86, "stable_charges": [1, 0], "transition_levels": [{"charges": "+1/0", "above_valence_band_eV": 1.47, "below_conduction_band_eV": 0.38}]}, "structure": {"cell": {"a": 3.267, "c": 10.718}, "sites": [["In", "1a", 0, 0, 0], ["Ga", "1a", 0, 0, 0.4997], ["Ga", "1b", "1/3", "2/3", 0.2605], ["Ga", "1b", "1/3", "2/3", 0.7387], ["N", "1a", 0, 0, 0.2031], ["N", "1a", 0, 0, 0.6814], ["N", "1b", "1/3", "2/3", 0.4422], ["N", "1b", "1/3", "2/3", 0.9181]], "relaxed_in": "r²SCAN", "starting_structure": "a calculated one from the Alexandria database"}, "ground_state": {"method": "r²SCAN", "program": "our DFT code", "energy_above_hull_meV_per_atom": 64, "magnetic_order": "none"}, "notes_on_the_results": {"notes": ["VASP then ran HSE06 on three of the defect's structures and on the perfect cell, with the atoms held. Those are the states that were stable in r²SCAN or might become so, and the hybrid hasn't tested any other charge. The valence-band top is the perfect cell's highest level, moved by r²SCAN's step from its k-point to the true top, and the gap of 1.9 eV is HSE06's by our DFT code.", "As the Fermi level rises through the gap, the defect's charge goes from +1 to 0. (+1/0) lies 1.47 eV above the valence-band top and 0.38 eV below the conduction-band bottom. No negative state was found to be stable in the gap (though the crossing (0/−1) lies only 0.17 eV inside the conduction band).", "Counting from the valence-band top, the study from r²SCAN's energies, in the same gap, has (+1/0) at 1.42 eV.", "At a charge of 0, with one unpaired electron and 85% of the atoms' spin on two N, it has 1 N at 1.42 Å, and one N atom has moved 0.8 Å away from it. At a charge of +1, with two unpaired electrons and 76% of the atoms' spin on two N, it has 1 N at 1.30 Å.", "At a charge of +1, HSE06 leaves a force of 1.7 eV/Å, net of any in the perfect cell, on an atom, so that state might gain up to some tenths of an eV by relaxing.", "The remaining notes are on the crystal's structure and ground state.", "At its size, the gap in r²SCAN is typically 20 to 40% too narrow, by our tests, and can be under half the real one."], "on_the_method": {"known_error": "This sort of defect wasn't checked systematically, but donors' levels deeper than 0.1 eV were 0.3 eV from measured ones on average, and anion vacancies' 0.5 eV."}}, "run_times": {"this_property": ["Our DFT code, r²SCAN single point (8 atoms, 144 k-points): 4 s on 4 vCPUs (AMD EPYC).", "Our DFT code, HSE06 single point (8 atoms, 192 k-points): 21 s on 16 vCPUs (AMD EPYC).", "Our DFT code, r²SCAN single point with band energies (8 atoms, 225 k-points, bands at 4 k-points): 5 s on 4 vCPUs (AMD EPYC).", "Our DFT code, r²SCAN DFPT Γ-point phonons, permittivity and Born charges with their ground state (8 atoms, 225 k-points, 972-point k-mesh for the density and further k-points of its own for the field's response): 68 s on 16 vCPUs (AMD EPYC).", "pydefect, finite-size charge corrections, 21 runs: 2 to 3 s each on 4 vCPUs (AMD EPYC), summing to 46 s.", "Its runs, timed or not, include those on the perfect crystal, and the semilocal search for the defect's structures."]}}